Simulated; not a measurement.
{"formula": "C2H8CaN8O6", "space_group": "C2/c", "property": "spin–orbit splittings at the band edges", "method": {"name": "r²SCAN with spin–orbit coupling", "program": "dft", "known_error": "In our tests on 11 semiconductors with no atom heavier than tellurium, r²SCAN's split-off energies were typically 5% under the measured ones (in Carrier and Wei, arXiv:cond-mat/0403409), while its gaps are usually too narrow, and its spin splittings have had only one test against measurement (Sakano et al., arXiv:1205.3005)."}, "notes": ["The bands, and so the gap, were made self-consistent with spin–orbit coupling, with no atom moved.", "The crystal has an inversion, which with time reversal keeps every level twofold, so no band's spins are split.", "Coordinates of k are in the reciprocal axes of the conventional cell.", "The remaining notes are on the crystal's structure and ground state.", "The gap in r²SCAN+rVV10 is typically 20 to 30% too narrow, by our tests."], "structure": {"cell": {"a": 11.479, "b": 5.586, "c": 15.054, "beta": 107.07}, "sites": [["Ca", "4e", 0, 0.0196, 0.25], ["C", "8f", 0.0341, 0.1049, 0.4969], ["O", "8f", 0.1031, 0.2273, 0.6576], ["O", "8f", 0.1457, 0.3192, 0.2546], ["O", "8f", 0.1635, 0.2062, 0.8481], ["N", "8f", 0.0515, 0.1987, 0.4202], ["N", "8f", 0.0921, 0.2461, 0.5697], ["N", "8f", 0.1186, 0.3937, 0.4471], ["N", "8f", 0.1437, 0.4264, 0.5366], ["H", "8f", 0.1294, 0.4671, 0.2189], ["H", "8f", 0.152, 0.3588, 0.8766], ["H", "8f", 0.2339, 0.1279, 0.8905], ["H", "8f", 0.2344, 0.3097, 0.2793]], "relaxed_in": "r²SCAN+rVV10", "starting_structure": "a calculated one from the Materials Cloud three-dimensional crystals database, as copied in the data set Massive Atomic Diversity"}, "values": {"r²SCAN_gap_without_the_coupling_eV": 3.65, "r²SCAN_gap_with_the_coupling_eV": 3.65, "valence_top_at": "Γ", "conduction_bottom_at": "near k = (0.56, 0.43, 0.12)", "valence_spin_splitting_meV": 0, "valence_spin_splitting_coefficient_α_eV_Å": 0, "conduction_spin_splitting_meV": 0, "conduction_spin_splitting_coefficient_α_eV_Å": 0}, "ground_state": {"method": "r²SCAN+rVV10", "program": "dft", "energy_above_hull_meV_per_atom": 331, "magnetic_order": "none"}, "notes_on_the_results": {"notes": ["Without the coupling, neither edge is a threefold level that lies clear of the other bands, so no split-off energy is given."]}, "run_times": {"this_property": ["r²SCAN single point, 2 runs (50 atoms): 7 s (24 k-points) and 25 s (120 k-points) on 16 vCPUs.", "r²SCAN single point with band energies, 2 runs (50 atoms, 24 k-points): 7 s (bands at 13 k-points) and 11 s (bands at 41 k-points) on 16 vCPUs.", "r²SCAN+SOC single point with band energies (50 atoms, 24 k-points, with a search for the band edges over many further k-points): 45 s on 16 vCPUs (AMD EPYC).", "Together these used 25 vCPU-minutes."]}}